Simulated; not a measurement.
{"formula": "TaV4Ru5", "space_group": "P4/mmm", "property": "magnetic ground state among collinear orders", "method": {"name": "r²SCAN", "program": "dft", "known_error": "On metals of V to Ni other than oxides and halides in our tests, it told rightly whether a magnet has a net moment or is an antiferromagnet in 82 of 96, made strong magnets' net moments 14% too large on average, and gave moments to 13 of 22 that have no magnetic order. Its competing phases and elements may have used any of our builds. Put on one zero, their energies agreed within 0.13 meV per atom in nine of ten, but about one magnetic run in fifty ended in another state."}, "notes": ["The moments are spins alone, and a site's is that within a sphere whose radius is about 0.4 of its atom's shortest bond.", "A label such as V1 counts that element's sites, in the structure's order.", "The values with spin–orbit coupling rest on a further run, with no atom moved and the spins started along c. All the others leave it out.", "The polarisation is averaged over about 0.1 eV.", "Moments that are too large can reverse the polarisation's sign, as they do in iron.", "In our tests r²SCAN made most magnetic metals' net moments too large, a few by over half. A weak moment can be several times too large, and even a large one may not be real."], "caution": "Some of these results are doubtful; see the notes after them.", "values": {"magnetic_order": "ferromagnetic", "kind_of_order_is_decided_in_this_method": false, "net_moment_μB_per_formula_unit": 1.61, "magnetisation_T": 0.13, "site_moments_μB": {"V1": 0.31, "V2": 0.64, "Ru1": -0.07, "Ru2": -0.09, "Ru3": -0.1}, "spin_polarisation_at_fermi_level_percent": 49, "with_spin_orbit": {"sizes_of_spin_moments_μB": {"V": {"from": 0.31, "to": 0.63}}, "net_spin_moment_μB_per_formula_unit": 1.51}, "without_it_on_the_same_k_points": {"sizes_of_spin_moments_μB": {"V": {"from": 0.3, "to": 0.63}}, "net_spin_moment_μB_per_formula_unit": 1.5}, "list_of_orders": [{"order": "parallel spins", "energy_meV_per_magnetic_atom": 0}, {"order": "spins opposed in none of the V2–V2 pairs at 2.95 Å, none at 3.06 Å and all of the V1–V1 pairs at 6.67 Å", "energy_meV_per_magnetic_atom": 0.5}, {"order": "spins opposed in none of the V2–V2 pairs at 2.95 Å, all at 3.06 Å and all of the V1–V1 pairs at 6.67 Å", "energy_meV_per_magnetic_atom": 7.6}]}, "structure": {"cell": {"a": 2.953, "c": 15.914}, "sites": [["Ta", "1a", 0, 0, 0], ["V", "2g", 0, 0, 0.2095], ["V", "2g", 0, 0, 0.4039], ["Ru", "1d", 0.5, 0.5, 0.5], ["Ru", "2h", 0.5, 0.5, 0.1244], ["Ru", "2h", 0.5, 0.5, 0.3103]], "relaxed_in": "r²SCAN", "starting_structure": "a calculated one from the Alexandria database"}, "ground_state": {"method": "r²SCAN", "program": "dft", "energy_above_hull_meV_per_atom": 46}, "notes_on_the_results": {"notes": ["By their coarse meshes of k-points, the list's energies can be several meV off.", "The magnetic order is undecided, since the lowest states are too close to rank with confidence. One of them has opposed spins and no net moment, and the values are for another.", "No state is clearly lower than this one, of those found from 28 collinear starts. The list's distances and energies, per magnetic atom, are from rougher runs with fewer k-points, on the structure relaxed from parallel spins. With the two compared states relaxed and with the full k-points, the best other state lies 0.4 meV per magnetic atom lower. That is so slight that parallel spins are shown by convention. The list leaves out further states, from +8.3 up. The atoms that count as magnetic here are half of the V."]}}